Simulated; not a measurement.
{"property": "core-level binding energies and their shifts (XPS)", "surface": "bare Rh(111)", "species": "NH2 (amino radical), adsorbed whole. Its N is bonded to 2 Rh of the surface.", "structure_from": "r²SCAN+rVV10 in our DFT code relaxed it, after a search with a learned potential. It's the lowest structure found in which the adsorbate stays whole, and its reactions, which may lead lower, weren't searched for. In that functional it lies at -3.03 eV from the clean slab and the free adsorbate.", "series": ["Core levels after adsorption of NHx on bare Rh(111), changing the number of H", "Core levels after adsorption of the radicals CH3, NH2, OH and F on bare Rh(111), changing the element", "Core levels after adsorption of NH2 on the close-packed faces of bare metals, changing the metal"], "slab": "The slab was cut from the bulk crystal, with 4 atomic layers. The lowest 2 are held at the bulk's places. Here its cell has 64 Rh, N and 2 H in all, on 0.99 nm², which makes 1.01 of the added species per nm².", "definition": "A binding energy is the energy that takes one electron out of that atom's core shell, with the other electrons relaxed and the nuclei held, as in the main line of an X-ray photoelectron spectrum (XPS). It counts from the Fermi level. For a shift from a gas, the clean face's work function is added. A shift is this line less the other, so that a positive one is a higher binding energy. Its initial-state part is the change in the depth of the shell's Kohn–Sham level without a hole, and its final-state part is the rest, which is negative where the hole is better screened. Satellites, multiplets and vibrations are left out.", "method": "Plane-wave PAW DFT in VASP 6.6.1, in r²SCAN, RPBE and PBEsol, all on that one structure, with a cutoff of 450 eV, real-space projectors, Gaussian smearing of 0.15 eV, a Γ-centred 3×3 mesh, and the Coulomb kernel cut off across the vacuum. The PAW files are Rh, N_GW and H. Each energy is the difference of two self-consistent total energies, with and without the hole (ΔSCF). The hole is spherical and has no spin, and the rest of the core is frozen. The runs have no spin. The electron goes to the Fermi level. Our own classical correction, for a charge and its mirror image with the calculated dipole, takes out the repulsion of the hole's periodic images. Charges are Bader's, from critic2, and count the hole's own. They're only a rough guide to a shift, since a hole makes its atom's basin swell, and the border between two atoms of one element moves easily. So a species' gain of Bader electrons overstates what the hole draws from the slab, most of all where its atom is bonded to the surface. A bond here is a distance within about 0.4 Å of the sum of two covalent radii.", "scale": "The calculation gives only differences, so each functional is made to match one measured line of each element, which no shift depends on: N 1s at 405.52 eV in NH3 gas (as given by Jana and Herbert, 2023); Rh 3d5/2 at 307.2 eV from the Fermi level in rhodium (as given by the X-Ray Data Booklet).", "known_errors": "Our lab check was on faces of metals, clean and with atoms or small molecules. r²SCAN missed 19 measured shifts of the substrate's own top atoms by 0.07 eV on average, or 20% of their mean size (RPBE by 0.06 eV and PBEsol by 0.06 eV), and by 0.1 at most, and had the right sign in 15 of the 15 of 0.2 eV or more. It missed 34 binding energies by 0.20 eV on average, or 0.05% (RPBE by 0.26 eV and PBEsol by 0.27 eV), and by 0.7 at most. In a change of those from one species or surface to another it missed by 0.29 eV, or 23% of the changes' mean size. That met our own marks. On the molecules by which we chose the PAW files, r²SCAN's shifts differed on average from those of all-electron PySCF, whose whole core relaxes, by 0.04 eV for N (1%; 8 molecules; 0.02 eV in the final-state part alone). No all-electron calculation has tested the frozen core of Rh. In tests on Al, Cu or Ru, a line moved by 0.02 eV on average and 0.07 at most with the holes twice as far apart, at the same coverage (6 holes, in PBEsol); by 0.01 eV on average and 0.02 at most with a finer k-mesh (6 holes, in PBEsol); by 0.04 eV on average and 0.14 at most with a cutoff of 600 eV and exact projectors (6 holes, in r²SCAN). At the top of a tall species the holes' distance moved one by 0.11 eV. No thicker slab of a metal was tested. No shift of a surface species from a free molecule was checked against measurements, and such a one also has the error of the face's vacuum level. The lines are for this coverage, and include the field of the species in the other cells. In three PBEsol tests outside metals, a quarter of the coverage moved a line by 0.14 to 0.37 eV, or 14 to 27% of the species' change to the vacuum level. A line also depends on its structure: bonds 0.02 Å shorter moved one molecule's Hf 4f by 0.22 eV.", "substrate": {"about": "Its own lines are of a hole in a supercell of 64 atoms of the bulk crystal, at the slab's calculated lattice. The scales' crystals have lattices of their own, so even a pure metal's line can differ a little from the one that sets its scale.", "binding_energy_eV": {"Rh 3d5/2": {"r²SCAN": 307.22, "RPBE": 307.22, "PBEsol": 307.22}}, "clean_face's_work_function_eV": {"r²SCAN": 5.14, "RPBE": 4.97, "PBEsol": 5.29}, "work_function_with_the_species_in_r²SCAN_eV": 4.69}, "lines": [{"line": "N 1s", "atom": "N1", "which_is": "N in NH2, bonded to 2 H, and to 2 Rh of the surface", "atoms_like_it_with_itself": 1, "bond_lengths_ang": {"H": [1.02, 1.02], "surface Rh": [2.05, 2.05]}, "height_over_the_clean_face's_outermost_heavy_atom_ang": 1.7, "binding_energy_eV": {"r²SCAN": 398.06, "RPBE": 398.14, "PBEsol": 398.2}, "shifts": [{"from": "free NH3's N bonded to 3 H", "eV": {"r²SCAN": -2.32, "RPBE": -2.42, "PBEsol": -2.03}, "initial-state_part_in_r²SCAN_eV": 2.47, "final-state_part_in_r²SCAN_eV": -4.79}], "in_r²SCAN": {"bader_charge_without_and_with_the_hole_e": [-1.09, -1.2], "species'_gain_of_bader_electrons_with_the_hole": 0.67, "correction_for_the_hole's_images_already_included_eV": -0.01}}, {"line": "Rh 3d5/2", "atom": "Rh2", "which_is": "surface Rh bonded to 9 Rh, and to N of the species", "atoms_like_it_with_itself": 2, "bond_lengths_ang": {"Rh": "2.66 to 2.74", "species N": [2.05]}, "height_over_the_clean_face's_outermost_heavy_atom_ang": 0.1, "binding_energy_eV": {"r²SCAN": 307.16, "RPBE": 307.13, "PBEsol": 307.12}, "shifts": [{"from": "the substrate's own line", "eV": {"r²SCAN": -0.06, "RPBE": -0.09, "PBEsol": -0.1}, "initial-state_part_in_r²SCAN_eV": -0.19, "final-state_part_in_r²SCAN_eV": 0.13}], "in_r²SCAN": {"bader_charge_without_and_with_the_hole_e": [0.12, 0.0], "correction_for_the_hole's_images_already_included_eV": 0.0}}], "agreement_of_the_functionals": {"shifts_whose_sign_they_agree_on": 1, "shifts_whose_sign_they_disagree_on": 0, "other_shifts_within_0.1_eV_of_zero_in_one_or_more": 1, "their_mean_span": "0.21 eV, or 18% of the shifts' mean size"}, "clean_face's_top_atoms'_binding_energies_in_r²SCAN_eV": ["Rh bonded to 9 Rh, 0.0 Å deep: 306.79", "Rh bonded to 12 Rh, 2.2 Å deep: 307.41"], "structure": {"about": "In Å, with z along the outward normal. The atoms with lines are numbered, and the rest of the species and the slab's nearest atoms follow.", "cell_ang": [[10.714, 0.0, 0.0], [-5.357, 9.279, 0.0], [0.0, 0.0, 19.0]], "atoms": ["N1 0.00 0.00 0.00", "Rh2 1.33 0.05 -1.56", "H 0.00 0.82 0.60", "H 0.00 -0.83 0.58", "Rh -1.33 0.05 -1.56", "Rh 4.00 0.04 -1.67", "Rh 2.68 2.37 -1.68", "Rh 2.67 0.80 -3.80", "Rh 2.69 -2.29 -1.67", "Rh 0.00 0.81 -3.82", "Rh 0.00 2.43 -1.70", "Rh 1.34 -1.50 -3.83", "Rh 0.00 -2.34 -1.71"]}, "run_times": ["the ground state of a slab in VASP, in PBEsol and then RPBE and then r²SCAN (67 atoms): 2,290 s on 16 vCPUs (AMD EPYC).", "a core hole of a slab in VASP, in PBEsol and then RPBE and then r²SCAN, 2 runs (67 atoms): 1,974 to 2,629 s each on 16 vCPUs (AMD EPYC)."]}